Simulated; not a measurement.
{"formula": "Al3BC3", "space_group": "P6_3cm", "property": "point defect", "of": {"defect": "N on C's site", "site": ["C", "6c", 0.3331, 0, 0.0169]}, "method": {"name": "HSE06 supercell at one k-point, with the atoms held where r²SCAN left them after a search in PBEsol, and corrected for its size", "program": "VASP 6.6.1, with our DFT code for the band gap and the permittivities, and pydefect 0.10.1 for the correction"}, "notes": ["Only the nearest neighbours are listed, so longer bonds may be left out.", "The remaining notes are on the crystal's structure and ground state.", "The gap in r²SCAN is typically 20 to 30% too narrow, by our tests."], "caution": "Some of these results are doubtful; see the notes after them.", "values": {"host_band_gap_eV": 2.58, "stable_charges": null, "transition_levels": [{"charges": "+1/-1", "above_valence_band_eV": null, "below_conduction_band_eV": null}, {"charges": "-1/-2", "above_valence_band_eV": null, "below_conduction_band_eV": null}, {"charges": "-2/-3", "above_valence_band_eV": null, "below_conduction_band_eV": null}]}, "structure": {"cell": {"a": 5.901, "c": 15.854}, "sites": [["Al", "2a", 0, 0, 0], ["Al", "4b", "1/3", "2/3", 0.0288], ["Al", "6c", 0.3201, 0, 0.1442], ["Al", "6c", 0.3474, 0, 0.8894], ["B", "2a", 0, 0, 0.2767], ["B", "4b", "1/3", "2/3", 0.2608], ["C", "2a", 0, 0, 0.186], ["C", "2a", 0, 0, 0.3665], ["C", "4b", "1/3", "2/3", 0.1702], ["C", "4b", "1/3", "2/3", 0.3512], ["C", "6c", 0.3331, 0, 0.0169]], "relaxed_in": "r²SCAN", "starting_structure": "a calculated one from the Alexandria database"}, "ground_state": {"method": "r²SCAN", "program": "our DFT code", "energy_above_hull_meV_per_atom": 0, "magnetic_order": "none"}, "notes_on_the_results": {"notes": ["Charges from +1 to −3 were calculated, in a supercell of 126 atoms whose images lie 10.2 Å apart. There, at one mean-value k-point, away from Γ, VASP relaxed 21 defect structures with PBEsol, and then, with r²SCAN, the best at each charge that the defect held. A relaxation stops, often at its first step in the second functional, once it is predicted to gain under 4 meV more in the first or 8 meV in the second, and that gain is counted. One that runs out of steps may have up to 50 meV left. The size correction (after Kumagai and Oba) uses a static permittivity of 8.8 to 16.7 by axis. Of three sites it is on the one that is lowest at a charge of +1, by 0.47 and 0.49 eV in PBEsol. Its other charges were started only there, and on another site its levels may differ. Of the five sites that C has, only three were calculated.", "VASP then ran HSE06 on four of the defect's structures and on the perfect cell, with the atoms held. Those are the states that were stable in r²SCAN or might become so, and the hybrid hasn't tested any other charge. The valence-band top is the perfect cell's highest level, moved by r²SCAN's step from its k-point to the true top, and the gap of 2.6 eV is HSE06's by our DFT code.", "As the Fermi level rises through the gap, the defect's charge seems to go from +1 to −1, then −2, then −3. (+1/−1) isn't settled: at a charge of 0, the search for a trapped electron found only one that has at most a quarter of its orbital on any one atom, and whose depth this method can't give. Whatever that state's energy, the charges +1 and −1 cross 2.13 eV above the valence-band top and 0.44 eV below the conduction-band bottom, so the donor level is at least that deep. The charge of −1 may not be stable at all, since the state at a charge of 0 may lie lower. (−1/−2) isn't settled, and came out 2.41 eV above the valence-band top and 0.16 eV below the conduction-band bottom. (−2/−3) isn't settled, and came out 2.48 eV above the valence-band top and 0.10 eV below the conduction-band bottom.", "Counting from the valence-band top, the study from r²SCAN's energies, in the same gap, has (+1/−1) unsettled at 2.24 eV; (−1/−2) at 2.44 eV; (−2/−3) at 2.56 eV. Not all of that study's levels are settled.", "At a charge of +1, it has 5 Al at 1.99 to 2.07 Å, where C had 5 Al at 1.98 to 2.02 Å. At a charge of −1, it has 5 Al at 1.96 to 2.22 Å, where C had 5 Al at 1.98 to 2.02 Å. At a charge of −2, with one unpaired electron and 42% of the atoms' spin on two B, it has 5 Al at 1.96 to 2.25 Å, where C had 5 Al at 1.98 to 2.02 Å, and 2 B atoms have moved 0.8 Å off their sites. At a charge of −3, it has 5 Al at 1.95 to 2.37 Å, where C had 5 Al at 1.98 to 2.02 Å, and 2 B atoms have moved 0.8 Å off their sites.", "That near the conduction-band bottom, and at so high a charge, (−1/−2) and (−2/−3) may not lie in the gap at all, given the error of the correction for the cell's size.", "HSE06 often makes so wide a gap too narrow, by a few tenths of an eV or, in the widest, by over 2 eV, so levels may lie further from one edge or both than is given, and one just inside the true gap may be missed."], "on_the_method": {"known_error": "Twenty donors' levels were 0.13 eV from measured ones on average, but the eight deeper than 0.1 eV were 0.3 off and the worst 1.2."}}, "run_times": {"this_property": ["Our DFT code, r²SCAN single point (42 atoms, 32 k-points): 20 s on 4 vCPUs (Intel Xeon).", "Our DFT code, HSE06 single point with band energies (42 atoms, 32 k-points, bands at 1 k-point): 2.8 min on 16 vCPUs (Intel Xeon).", "Our DFT code, r²SCAN single point with band energies (42 atoms, 50 k-points, bands at 4 k-points): 18 s on 16 vCPUs (Intel Xeon).", "Our DFT code, r²SCAN DFPT Γ-point phonons, permittivity and Born charges with their ground state (42 atoms, 50 k-points, further k-points of its own for the field's response): 4.0 min on 16 vCPUs (Intel Xeon).", "pydefect, finite-size charge corrections, 30 runs: 2 to 10 s each on 4 vCPUs, summing to 1.9 min.", "Its runs, timed or not, include those on the perfect crystal, and the semilocal search for the defect's structures."]}}